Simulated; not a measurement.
{"series": "Sc on Hf's site in different crystals", "what_changes": "the host, in order of its band gap", "about": "These values are gathered from the members' own records, and the series may have further members that aren't given here. A pair of members is compared in the methods that have both. The methods disagree on it if two put it in opposite orders, each by more than any stated margin, and it's otherwise too close to tell if one is within that margin. Signs are counted likewise. A percentage is null where the mean size is within the margin. Agreement between methods doesn't show that they're right.", "quantities": [{"quantity": "the donor level, at which it stops being positive, in eV below the conduction-band bottom", "methods_and_checks": ["Each member is one guest atom in a supercell at one k-point, corrected for the cell's size, and usually by a larger cell in r²SCAN, which in narrow gaps has four. With VASP its structures were searched for in PBEsol and relaxed in r²SCAN, with rVV10 where that is named. The hybrids HSE06 and DD-RSH-CAM, in our DFT code, start mainly from those and from each other's, and r²SCAN's levels are set against HSE06's band edges, so the three aren't independent. Spin–orbit coupling is left out. Where an element has several sites, members may be on different ones. A value that isn't settled is left out, and the members' own records have further doubts. On 104 measured levels r²SCAN was 14% of the gap off on average, which passed our mark. It missed on 3d metals on a site and in Ge. On 105 measured levels HSE06 was 13% of the gap off on average, which passed our mark. It missed on 3d metals on a site, on interstitials and in Ge. On 98 measured levels DD-RSH-CAM was 16% of the gap off on average, which passed our mark. It missed on 3d metals on a site, on interstitials, in Ge, on single acceptors, on interstitial hydrogen and on 3d metals. The tests of the method as it's run here weren't blind: the calculation, and our rules for which values count, were refined after results on those cases had been seen, though nothing was fitted to them. In earlier blind tests against measurement, all three passed our mark on hydrogen and missed it on single donors, and r²SCAN passed it on 3d metals and missed it on single acceptors. A level in the gap is never negative, so the tally of signs says nothing here."], "members": [{"member": "HfS2 (P-3m1)", "note": "None was found in each method."}, {"member": "HfZrO4 (Cmmm)", "note": "It is (+1/−1) in HSE06. None is counted, though there may be one, in r²SCAN.", "HSE06": 4.89, "DD-RSH-CAM": 5.48}, {"member": "HfZrO4 (P-1)", "note": "It is (+1/−1) in each method.", "r²SCAN": 4.6, "HSE06": 4.48, "DD-RSH-CAM": 4.85}, {"member": "HfZrO4 (P2_1)", "note": "It is (+1/−1) in HSE06 and DD-RSH-CAM. It rests on a trapped carrier's orbital in r²SCAN.", "r²SCAN": 4.83, "HSE06": 4.67, "DD-RSH-CAM": 4.97}, {"member": "HfO2 (P2_1/c)", "note": "It is (+1/−1) in HSE06 and DD-RSH-CAM. It rests on a trapped carrier's orbital in r²SCAN.", "r²SCAN": 5.06, "HSE06": 4.81, "DD-RSH-CAM": 5.19}, {"member": "HfO2 (Pca2_1)", "note": "It is (+1/−1) in HSE06 and DD-RSH-CAM. It rests on a trapped carrier's orbital in r²SCAN. It was also given starting structures that our other runs suggested, which other members may have lacked.", "r²SCAN": 5.34, "HSE06": 5.09, "DD-RSH-CAM": 5.41}, {"member": "HfO2 (P4_2/nmc)", "note": "It is (+1/−1) in each method.", "r²SCAN": 4.97, "HSE06": 4.78, "DD-RSH-CAM": 5.12}, {"member": "HfSiO4 (I4_1/amd)", "note": "It is (+1/−1) in HSE06 and DD-RSH-CAM. None is counted, though there may be one, in r²SCAN.", "HSE06": 6.68, "DD-RSH-CAM": 7.27}], "agreement": {"margin": 0.05, "all methods": {"on_each_member's_sign": {"agree": 7, "disagree": 0}, "on_each_pair's_order": {"agree": 19, "disagree": 1, "too_close_to_tell": 1}}, "DD-RSH-CAM against HSE06": {"on_each_member's_sign": {"agree": 7, "disagree": 0}, "on_each_pair's_order": {"agree": 19, "disagree": 1, "too_close_to_tell": 1}, "mean_difference": 0.413, "mean_absolute_difference_as_percent_of_the_mean_size": 8.2, "mean_absolute_difference_in_changes_between_members_as_percent_of_their_mean_size": 19.2}, "r²SCAN against HSE06": {"on_each_member's_sign": {"agree": 5, "disagree": 0}, "on_each_pair's_order": {"agree": 9, "disagree": 0, "too_close_to_tell": 1}, "mean_difference": 0.194, "mean_absolute_difference_as_percent_of_the_mean_size": 4.1, "mean_absolute_difference_in_changes_between_members_as_percent_of_their_mean_size": 25.7}}}, {"quantity": "the acceptor level, at which it turns negative, in eV above the valence-band top", "methods_and_checks": ["Each member is one guest atom in a supercell at one k-point, corrected for the cell's size, and usually by a larger cell in r²SCAN, which in narrow gaps has four. With VASP its structures were searched for in PBEsol and relaxed in r²SCAN, with rVV10 where that is named. The hybrids HSE06 and DD-RSH-CAM, in our DFT code, start mainly from those and from each other's, and r²SCAN's levels are set against HSE06's band edges, so the three aren't independent. Spin–orbit coupling is left out. Where an element has several sites, members may be on different ones. A value that isn't settled is left out, and the members' own records have further doubts. On 104 measured levels r²SCAN was 14% of the gap off on average, which passed our mark. It missed on 3d metals on a site and in Ge. On 105 measured levels HSE06 was 13% of the gap off on average, which passed our mark. It missed on 3d metals on a site, on interstitials and in Ge. On 98 measured levels DD-RSH-CAM was 16% of the gap off on average, which passed our mark. It missed on 3d metals on a site, on interstitials, in Ge, on single acceptors, on interstitial hydrogen and on 3d metals. The tests of the method as it's run here weren't blind: the calculation, and our rules for which values count, were refined after results on those cases had been seen, though nothing was fitted to them. In earlier blind tests against measurement, all three passed our mark on hydrogen and missed it on single donors, and r²SCAN passed it on 3d metals and missed it on single acceptors. A level in the gap is never negative, so the tally of signs says nothing here."], "members": [{"member": "HfS2 (P-3m1)", "note": "A hydrogen-like model gives it in each method.", "r²SCAN+rVV10": 0.03, "HSE06": 0.03, "DD-RSH-CAM": 0.03}, {"member": "HfZrO4 (Cmmm)", "note": "It is (+1/−1) in HSE06. It rests on a trapped carrier's orbital in r²SCAN.", "r²SCAN": 0.62, "HSE06": 0.47, "DD-RSH-CAM": 1.42}, {"member": "HfZrO4 (P-1)", "note": "It is (+1/−1) in each method.", "r²SCAN": 0.78, "HSE06": 0.96, "DD-RSH-CAM": 1.67}, {"member": "HfZrO4 (P2_1)", "note": "It is (+1/−1) in HSE06 and DD-RSH-CAM. It rests on a trapped carrier's orbital in r²SCAN.", "r²SCAN": 0.91, "HSE06": 1.06, "DD-RSH-CAM": 1.75}, {"member": "HfO2 (P2_1/c)", "note": "It is (+1/−1) in HSE06 and DD-RSH-CAM. It rests on a trapped carrier's orbital in r²SCAN.", "r²SCAN": 0.81, "HSE06": 0.92, "DD-RSH-CAM": 1.66}, {"member": "HfO2 (Pca2_1)", "note": "It is (+1/−1) in HSE06 and DD-RSH-CAM. It rests on a trapped carrier's orbital in r²SCAN. It was also given starting structures that our other runs suggested, which other members may have lacked.", "r²SCAN": 0.89, "HSE06": 1.0, "DD-RSH-CAM": 1.71}, {"member": "HfO2 (P4_2/nmc)", "note": "It is (+1/−1) in each method.", "r²SCAN": 1.4, "HSE06": 1.56, "DD-RSH-CAM": 2.23}, {"member": "HfSiO4 (I4_1/amd)", "note": "It is (+1/−1) in HSE06 and DD-RSH-CAM. It rests on a trapped carrier's orbital in r²SCAN.", "r²SCAN": 0.93, "HSE06": 0.56, "DD-RSH-CAM": 1.62}], "agreement": {"margin": 0.05, "all methods": {"on_each_member's_sign": {"agree": 7, "disagree": 0, "too_close_to_tell": 1}, "on_each_pair's_order": {"agree": 20, "disagree": 2, "too_close_to_tell": 6}}, "DD-RSH-CAM against HSE06": {"on_each_member's_sign": {"agree": 7, "disagree": 0, "too_close_to_tell": 1}, "on_each_pair's_order": {"agree": 22, "disagree": 0, "too_close_to_tell": 6}, "mean_difference": 0.691, "mean_absolute_difference_as_percent_of_the_mean_size": 84.3, "mean_absolute_difference_in_changes_between_members_as_percent_of_their_mean_size": 59.7}, "r²SCAN against HSE06": {"on_each_member's_sign": {"agree": 7, "disagree": 0}, "on_each_pair's_order": {"agree": 14, "disagree": 2, "too_close_to_tell": 5}, "mean_difference": -0.0271, "mean_absolute_difference_as_percent_of_the_mean_size": 18.8, "mean_absolute_difference_in_changes_between_members_as_percent_of_their_mean_size": 53.1}}}, {"quantity": "formation energy from the elements at 0 K, with the Fermi level in mid-gap, in eV", "methods_and_checks": ["The guest comes from its element at 0 K, and any atom that it replaces returns to its own, so no compound limits their chemical potentials. The Fermi level is in the middle of HSE06's gap, and each method has its own lowest charge there. The elements have r²SCAN's structures and magnetic orders in each method, but for weak moments and moves worth under 0.05 eV, and any change that r²SCAN found in a larger supercell is added in each. Unless it's noted otherwise, the r²SCAN and rev-vdW-DF2 values are VASP's, shifted by our DFT code's difference from it on single points in r²SCAN. The HSE06 value comes from the same code and supercells as its levels, with no dispersion forces. The rev-vdW-DF2 value comes from single points in VASP on r²SCAN's structures and spins, at each charge within 0.5 eV of the lowest in r²SCAN. HSE06's and rev-vdW-DF2's formation energies haven't been checked against measurements."], "members": [{"member": "HfS2 (P-3m1)", "note": "HSE06's value rests on elemental Hf and Sc, and a hybrid is poorly suited to a metal with partly filled d bands.", "r²SCAN+rVV10": 0.01, "HSE06": 0.05, "rev-vdW-DF2": -0.06}, {"member": "HfZrO4 (Cmmm)", "note": "HSE06's value rests on elemental Hf and Sc, and a hybrid is poorly suited to a metal with partly filled d bands. The shift of VASP's values is 0.26 eV downwards.", "r²SCAN": 0.84, "HSE06": 0.75, "rev-vdW-DF2": 0.61}, {"member": "HfZrO4 (P-1)", "note": "HSE06's value rests on elemental Hf and Sc, and a hybrid is poorly suited to a metal with partly filled d bands. The shift of VASP's values is 0.26 eV downwards.", "r²SCAN": 1.01, "HSE06": 0.93, "rev-vdW-DF2": 0.79}, {"member": "HfZrO4 (P2_1)", "note": "HSE06's value rests on elemental Hf and Sc, and a hybrid is poorly suited to a metal with partly filled d bands. The shift of VASP's values is 0.26 eV downwards.", "r²SCAN": 0.83, "HSE06": 0.75, "rev-vdW-DF2": 0.62}, {"member": "HfO2 (P2_1/c)", "note": "HSE06's value rests on elemental Hf and Sc, and a hybrid is poorly suited to a metal with partly filled d bands. The shift of VASP's values is 0.24 eV downwards.", "r²SCAN": 0.84, "HSE06": 0.78, "rev-vdW-DF2": 0.66}, {"member": "HfO2 (Pca2_1)", "note": "HSE06's value rests on elemental Hf and Sc, and a hybrid is poorly suited to a metal with partly filled d bands. The shift of VASP's values is 0.23 eV downwards. It was also given starting structures that our other runs suggested, which other members may have lacked.", "r²SCAN": 0.62, "HSE06": 0.58, "rev-vdW-DF2": 0.47}, {"member": "HfO2 (P4_2/nmc)", "note": "HSE06's value rests on elemental Hf and Sc, and a hybrid is poorly suited to a metal with partly filled d bands. The shift of VASP's values is 0.26 eV downwards.", "r²SCAN": 0.57, "HSE06": 0.56, "rev-vdW-DF2": 0.42}, {"member": "HfSiO4 (I4_1/amd)", "note": "HSE06's value rests on elemental Hf and Sc, and a hybrid is poorly suited to a metal with partly filled d bands. The shift of VASP's values is 0.22 eV downwards.", "r²SCAN": 0.67, "HSE06": 0.57, "rev-vdW-DF2": 0.55}], "agreement": {"margin": 0.1, "all methods": {"on_each_member's_sign": {"agree": 7, "disagree": 0, "too_close_to_tell": 1}, "on_each_pair's_order": {"agree": 20, "disagree": 0, "too_close_to_tell": 8}}, "rev-vdW-DF2 against HSE06": {"on_each_member's_sign": {"agree": 7, "disagree": 0, "too_close_to_tell": 1}, "on_each_pair's_order": {"agree": 20, "disagree": 0, "too_close_to_tell": 8}, "mean_difference": -0.114, "mean_absolute_difference_as_percent_of_the_mean_size": 18.3, "mean_absolute_difference_in_changes_between_members_as_percent_of_their_mean_size": 13.7}, "r²SCAN against HSE06": {"on_each_member's_sign": {"agree": 7, "disagree": 0}, "on_each_pair's_order": {"agree": 15, "disagree": 0, "too_close_to_tell": 6}, "mean_difference": 0.0657, "mean_absolute_difference_as_percent_of_the_mean_size": 9.3, "mean_absolute_difference_in_changes_between_members_as_percent_of_their_mean_size": 22.9}}}]}